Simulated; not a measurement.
{"formula": "NiCr2V3(PO4)6", "space_group": "P1", "property": "refractive index and optical absorption", "method": {"name": "r²SCAN+U by independent particles, moved to HSE06's gap, without excitons, local fields, phonons or spin–orbit coupling", "program": "dft", "known_error": "We have no test on magnets, and in our tests on 54 other crystals with direct gaps over 1.2 eV, it missed the refractive index measured below the gap by 3% on average."}, "notes": ["HSE06 can hold up moments and open a false gap in a compound that is really a metal, as many with one d electron or a mixed valence are.", "The onsets share the error of HSE06's gap. In our tests on 44 magnetic insulators of 3d metals, HSE06 missed the measured gap, mostly an edge of absorption, by 0.7 eV on average, and was usually too wide.", "Coordinates of k are in the reciprocal axes of the conventional cell.", "The remaining notes are on the crystal's structure and ground state.", "In our tests on oxides, the gap in r²SCAN with a U missed measured ones by 0.5 eV on average, and was about as often too wide as too narrow.", "r²SCAN+U can choose the wrong magnetic order, or give one to a crystal that really has none.", "With a U, an order of the d orbitals can distort a crystal far more than it really does."], "caution": "Some of these results are doubtful; see the notes after them.", "values": {"refractive_index_at_long_wavelengths": 1.9, "electronic_permittivity": 3.61, "refractive_index_at_589_nm": 1.87, "refractive_index_at_589_nm_by_polarisation": {"at 54° from b": 1.74, "at 53° from a": 1.82, "at 34° from c": 2.05}, "birefringence_at_long_wavelengths": 0.027, "birefringence_at_589_nm": 0.318, "abbe_number": null, "onset_of_direct_absorption_at_1_per_μm_eV": 1.79, "onset_above_band_gap_eV": 0.01, "onset_of_direct_absorption_at_10_per_μm_eV": 1.8, "direct_absorption_at_589_nm_per_μm": 0.75, "efficiency_of_an_ideal_solar_cell_0.5_μm_thick_by_direct_absorption_percent": 17.4}, "structure": {"cell": {"a": 8.264, "b": 8.266, "c": 8.273, "alpha": 62.32, "beta": 62.14, "gamma": 62.16}, "sites": [["Ni", "1a", 0, 0, 0], ["Cr", "1a", 0.1427, 0.1428, 0.1423], ["Cr", "1a", 0.6409, 0.6389, 0.6417], ["V", "1a", 0.2819, 0.2854, 0.2822], ["V", "1a", 0.4968, 0.4951, 0.4983], ["V", "1a", 0.7828, 0.7819, 0.7875], ["P", "1a", 0.0957, 0.6899, 0.3907], ["P", "1a", 0.1887, 0.5972, 0.8915], ["P", "1a", 0.391, 0.0951, 0.6904], ["P", "1a", 0.598, 0.8913, 0.1914], ["P", "1a", 0.6887, 0.3885, 0.096], ["P", "1a", 0.893, 0.189, 0.5987], ["O", "1a", 0.0336, 0.6378, 0.8169], ["O", "1a", 0.0468, 0.2056, 0.3908], ["O", "1a", 0.089, 0.8921, 0.2443], ["O", "1a", 0.1406, 0.5363, 0.3129], ["O", "1a", 0.1624, 0.7491, 0.9578], ["O", "1a", 0.2031, 0.3906, 0.0432], ["O", "1a", 0.2441, 0.088, 0.8934], ["O", "1a", 0.2542, 0.6345, 0.4734], ["O", "1a", 0.3185, 0.138, 0.5356], ["O", "1a", 0.3917, 0.045, 0.2036], ["O", "1a", 0.3967, 0.5709, 0.7332], ["O", "1a", 0.4736, 0.2537, 0.6371], ["O", "1a", 0.5344, 0.3133, 0.1383], ["O", "1a", 0.5481, 0.891, 0.7043], ["O", "1a", 0.5708, 0.7325, 0.398], ["O", "1a", 0.633, 0.4717, 0.2544], ["O", "1a", 0.6417, 0.8145, 0.0364], ["O", "1a", 0.7001, 0.5438, 0.893], ["O", "1a", 0.734, 0.3971, 0.5708], ["O", "1a", 0.75, 0.9565, 0.1666], ["O", "1a", 0.8198, 0.0342, 0.6393], ["O", "1a", 0.8918, 0.2421, 0.0898], ["O", "1a", 0.8927, 0.6994, 0.5476], ["O", "1a", 0.9588, 0.1659, 0.7494]], "relaxed_in": "r²SCAN+U (U = 2.4 eV on Ni, 1 eV on Cr and 1 eV on V)", "starting_structure": "a calculated one from the Materials Project"}, "ground_state": {"method": "r²SCAN+U", "program": "dft", "energy_above_hull_meV_per_atom": 69, "magnetic_order": "ferrimagnetic", "kind_of_order_is_decided_in_this_method": false}, "notes_on_the_results": {"notes": ["Every transition is moved up by 1.27 eV, which makes the least direct gap 1.79 eV, as in HSE06. That is also its band gap, to within 0.02 eV.", "The transition across r²SCAN+U's least direct gap, at a point near k = (0.28, 0.09, 0.36), is forbidden or nearly so: its Kane energy 2|p|²/m is under 0.01 eV. No transition at that point up to 3.0 eV higher has a mean Kane energy of 1 eV. But absorption is strong just above that gap, so the transition across the least direct gap doesn't describe the edge.", "The polarisations' onsets lie close together: their spread, from where one reaches 1 per μm to where all do, is 0.01 eV.", "Up to 9 eV, the mean ε₂, smoothed by 0.1 eV, has 6 peaks, of which the lowest in energy and the most prominent are 0.41 at 2.7 eV, 1.6 at 4.9 eV, 2.6 at 6.3 eV and 2.3 at 7.4 eV.", "Light of 589 nm lies above the direct gap, so the index there is the real part of a complex one, which we haven't tested and which can change fast with the wavelength. The mean index rises by 0.4089 from 656 to 486 nm, for an Abbe number of 2.2, which doesn't count, since the crystal absorbs at or near those wavelengths.", "Sunlight (AM1.5G) offers 20.2 mA/cm² above the band gap of 1.78 eV, of which a film 500 nm thick on a mirror, with no reflection at its front, absorbs 12.9. With only the radiative loss of a perfect absorber with that gap, a film's efficiency would be 17.4%. That is as uncertain as the absorption near the edge.", "The shift exceeds the gap that it corrects, so the strength of the absorption near the edge is uncertain. Where that absorption is strong, the index is uncertain too, even at long wavelengths. In a magnet one shift for all transitions is crude, and those within an ion's own shell, which colour many such crystals, are missing.", "The remaining notes are on the crystal's structure and ground state.", "The crystal's structure is within 0.1 Å of space group R3.", "The crystal's relaxation began in space group R3 with 36 atoms in the primitive cell, and didn't keep that symmetry.", "The magnetic order is undecided, since the lowest states are too close to rank with confidence."]}, "run_times": {"this_property": ["HSE06 single point with band energies (36 atoms, 3×3×3 k-mesh, bands at 11 k-points, spin-polarised): 7.0 min on 16 vCPUs (AMD EPYC).", "r²SCAN+U single point with independent-particle optics (36 atoms, 192 k-points, 256 bands, k·p interpolation between the k-points, spin-polarised): 8.3 min on 16 vCPUs (AMD EPYC).", "r²SCAN+U single point with independent-particle optics (36 atoms, 192 k-points, 1 k-point for the optics, 75 empty bands, spin-polarised): 15 min on 16 vCPUs (Intel Xeon).", "Together these used 8.0 vCPU-hours."]}}